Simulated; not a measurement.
{"formula": "BaSrZn2O2Te2", "space_group": "P3m1", "property": "infrared spectrum", "method": {"name": "r²SCAN, from the harmonic vibrations at Γ and the Born charges", "program": "dft", "known_error": "In our tests of r²SCAN on 200 measured infrared and Raman lines of 41 crystals, half of the frequencies were within 1.6% and nine in ten within 7%, soft ones worst, but no intensity was compared with a measurement."}, "notes": ["By symmetry, the optical modes are 7A1 + 7E, seen in both Raman and infrared spectra.", "Only a few kinds of bond are examined in naming a mode's motion, so it may also stretch others.", "The lines are at their harmonic, transverse frequencies. Stability away from Γ wasn't calculated. Intensities are areas, averaged over directions and for a mole of the formula as it's written. A relative one has the largest as 100. Brackets give the direction of the field that is absorbed. Only the main shares of the kinetic energy are given.", "The values leave out spin–orbit coupling.", "The remaining notes are on the crystal's structure and ground state.", "The gap in r²SCAN is typically 20 to 30% too narrow, by our tests.", "With spin–orbit coupling a gap in r²SCAN is usually too narrow, so it needn't be nearer the real one than the gap without."], "caution": "Some of these results are doubtful; see the notes after them.", "values": {"infrared_active_lines": 14, "strongest_line_cm-1": 521, "its_intensity_km_per_mol": 1065, "total_intensity_km_per_mol": 3357, "highest_polar_longitudinal_frequency_cm-1": 584, "lines": [{"frequency_cm-1": 40, "symmetry": "E (⊥ c)", "relative_intensity": 0, "raman_active": true, "kinetic_energy": "Te 43%, Zn 24%, Ba 17%"}, {"frequency_cm-1": 64, "symmetry": "E (⊥ c)", "relative_intensity": 0, "raman_active": true, "kinetic_energy": "Ba 47%, Te 29%"}, {"frequency_cm-1": 76, "symmetry": "A1 (∥ c)", "relative_intensity": 0, "raman_active": true, "kinetic_energy": "Te 44%, Zn 28%"}, {"frequency_cm-1": 79, "symmetry": "E (⊥ c)", "relative_intensity": 4, "raman_active": true, "kinetic_energy": "Sr 53%, Te 27%"}, {"frequency_cm-1": 107, "symmetry": "A1 (∥ c)", "relative_intensity": 8, "raman_active": true, "kinetic_energy": "Ba 54%, Te 45%"}, {"frequency_cm-1": 123, "symmetry": "A1 (∥ c)", "relative_intensity": 9, "raman_active": true, "kinetic_energy": "Sr 59%, Te 38%"}, {"frequency_cm-1": 148, "symmetry": "E (⊥ c)", "relative_intensity": 22, "raman_active": true, "kinetic_energy": "Zn 69%, Te 31%", "motion": "shifts ZnO groups"}, {"frequency_cm-1": 149, "symmetry": "E (⊥ c)", "relative_intensity": 20, "raman_active": true, "kinetic_energy": "Zn 69%, Te 31%", "motion": "shifts ZnO groups"}, {"frequency_cm-1": 176, "symmetry": "A1 (∥ c)", "relative_intensity": 1, "raman_active": true, "kinetic_energy": "Zn 65%, Te 17%", "motion": "shifts ZnO groups"}, {"frequency_cm-1": 183, "symmetry": "A1 (∥ c)", "relative_intensity": 0, "raman_active": true, "kinetic_energy": "Zn 58%, Te 16%, Sr 15%", "motion": "shifts ZnO groups"}, {"frequency_cm-1": 268, "symmetry": "E (⊥ c)", "relative_intensity": 83, "raman_active": true, "kinetic_energy": "O 91%", "motion": "turns ZnO groups"}, {"frequency_cm-1": 281, "symmetry": "E (⊥ c)", "relative_intensity": 67, "raman_active": true, "kinetic_energy": "O 93%", "motion": "turns ZnO groups"}, {"frequency_cm-1": 521, "symmetry": "A1 (∥ c)", "relative_intensity": 100, "raman_active": true, "kinetic_energy": "O 86%", "motion": "stretches Zn–O"}, {"frequency_cm-1": 579, "symmetry": "A1 (∥ c)", "relative_intensity": 0, "raman_active": true, "kinetic_energy": "O 87%", "motion": "stretches Zn–O"}]}, "structure": {"cell": {"a": 4.253, "c": 12.599}, "sites": [["Ba", "1a", 0, 0, 0], ["Sr", "1b", "1/3", "2/3", 0.5003], ["Zn", "1c", "2/3", "1/3", 0.3066], ["Zn", "1c", "2/3", "1/3", 0.7916], ["O", "1c", "2/3", "1/3", 0.4566], ["O", "1c", "2/3", "1/3", 0.942], ["Te", "1a", 0, 0, 0.7074], ["Te", "1b", "1/3", "2/3", 0.222]], "relaxed_in": "r²SCAN", "starting_structure": "a calculated one from the Open Quantum Materials Database"}, "ground_state": {"method": "r²SCAN", "program": "dft", "energy_above_hull_meV_per_atom": 29, "magnetic_order": "none"}, "notes_on_the_results": {"notes": ["The second strongest line, at 268 cm⁻¹, is 83% as strong as the strongest, so a small error could make them change places.", "The Born charges, as means over directions and each element's atoms, are 2.70 for Ba, 2.55 for Sr, 2.01 for Zn, −2.55 for O and −2.09 for Te. A line's dipole needn't follow from the mean Born charges, since their principal values run from −2.41 to −1.44 for Te."]}, "run_times": {"this_property": ["r²SCAN DFPT Γ-point phonons, permittivity and Born charges with their ground state (8 atoms, 144 k-points, further k-points of its own for the field's response): 44 s on 16 vCPUs (AMD EPYC)."]}}